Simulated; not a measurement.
{"formula": "CaCu2Al4", "space_group": "Pnma", "property": "Bader charges", "method": {"name": "r²SCAN, with Bader's analysis of the density", "program": "our DFT code", "known_error": "In our tests on over 100 crystals, our DFT code's and VASP's mean charges of an element differed by 0.01 e in the median, and by about 0.3 e at most, in perchlorates, where our DFT code's match a calculation with all the electrons."}, "notes": ["Sites are numbered by element in the order of the structure's list, and are given only where an element's atoms differ by 0.05 e or more.", "A Bader charge is not an oxidation state: in a salt it's usually smaller, and in an alloy it also counts how the atoms share the space.", "Our own script averages the atoms' charges, and gives any maximum of the density on a bond between two like atoms of a non-metal or metalloid to those atoms.", "Electrons between the atoms, as in an electride, count as an atom's unless the density has a maximum there."], "structure": {"cell": {"a": 16.91, "b": 4.057, "c": 7.081}, "sites": [["Ca", "4c", 0.1173, 0.25, 0.0159], ["Cu", "4c", 0.24, 0.25, 0.5327], ["Cu", "4c", 0.4602, 0.25, 0.835], ["Al", "4c", 0.0975, 0.25, 0.5045], ["Al", "4c", 0.3007, 0.25, 0.2183], ["Al", "4c", 0.3083, 0.25, 0.839], ["Al", "4c", 0.463, 0.25, 0.2219]], "relaxed_in": "r²SCAN", "starting_structure": "a calculated one from the Alexandria database"}, "values": {"mean_charges_e": {"Ca": 1.36, "Cu": -2.46, "Al": 0.89}, "charges_of_unlike_sites_e": {"Cu1": -2.82, "Cu2": -2.11, "Al1": 1.14, "Al2": 0.92, "Al3": 1.18, "Al4": 0.31}, "mean_basin_volumes_Å3": {"Ca": 14.6, "Cu": 26.4, "Al": 13.5}}, "ground_state": {"method": "r²SCAN", "program": "our DFT code", "energy_above_hull_meV_per_atom": 33, "magnetic_order": "none"}, "run_times": {"this_property": ["Our DFT code, r²SCAN single point with Bader charges (28 atoms, 180 k-points): 44 s on 16 vCPUs (AMD EPYC)."]}}